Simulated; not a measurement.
{"formula": "CuC6N2H4SCl", "space_group": "Ima2", "property": "electronic permittivity and Born charges", "method": {"name": "HSE06 perturbation theory, with the ions held, on the structure from r²SCAN+rVV10", "program": "dft", "known_error": "In our tests of HSE06 on 19 crystals without moments, the electronic permittivity was typically 2% from the measured one, and at worst 35% too low, but no tested crystal was molecular or hydrogen-bonded."}, "notes": ["The indices and the reflectance, at normal incidence, hold well below the gap and above the vibrations, and the polarisability is by Clausius and Mossotti's relation. A single permittivity is a mean over directions, and the single index and the reflectance follow from the mean electronic permittivity. The principal indices are listed lowest first, and the birefringence is their spread.", "Tensors have x along a and y in the plane of a and b, and a Born tensor is that of the atom at its site's listed position, with a row for each direction of the field. An element's sites are numbered in the structure's order.", "The structure's stability wasn't tested in HSE06.", "The remaining notes are on the crystal's structure and ground state.", "r²SCAN binds monovalent Cu in halides too weakly against divalent Cu and the metal, by 0.3 to 0.5 eV for each Cu atom in our tests against measurement. So it makes the real CuCl, CuBr and CuI unstable, and halides with less Cu too stable.", "r²SCAN+rVV10 puts Cu's and Ag's filled d levels too high, so such a compound's gap is typically 0.6 to 1.1 eV too narrow, and can close."], "caution": "Some of these results are doubtful; see the notes after them.", "structure": {"cell": {"a": 12.108, "b": 3.728, "c": 15.456}, "sites": [["Cu", "4a", 0, 0, 0], ["C", "8c", 0.1323, 0.2376, 0.3085], ["C", "8c", 0.191, 0.1227, 0.8794], ["C", "8c", 0.1914, 0.0973, 0.2408], ["N", "8c", 0.1474, 0.5238, 0.4518], ["H", "8c", 0.043, 0.2559, 0.8082], ["H", "8c", 0.1472, -0.0135, 0.186], ["S", "4b", 0.25, 0.6522, 0.5137], ["Cl", "4a", 0, 0, 0.5948]], "relaxed_in": "r²SCAN+rVV10", "starting_structure": "a measured one from the Crystallography Open Database"}, "values": {"electronic_permittivity": 3.85, "refractive_index": 1.96, "principal_refractive_indices": [1.718, 1.948, 2.195], "birefringence": 0.478, "reflectance_below_the_gap": 0.106, "electronic_polarisability_Å3_per_formula_unit": 20.3, "electronic_permittivity_tensor": [[4.82, 0, 0], [0, 2.95, 0], [0, 0, 3.8]], "born_charges_e": [{"site": "Cu", "mean": 0.43, "tensor": [[-0.7, -0.59, 0], [0.12, 1.27, 0], [0, 0, 0.72]]}, {"site": "C1", "mean": -0.03, "tensor": [[0.1, -0.01, 0.09], [0.03, -0.19, 0.02], [0.04, 0.07, 0]]}, {"site": "C2", "mean": -0.08, "tensor": [[-0.43, -0.15, 0.21], [-0.21, 0.22, 0.08], [0.59, 0.11, -0.03]]}, {"site": "C3", "mean": -0.06, "tensor": [[0.09, 0.1, 0.14], [0.16, -0.13, 0.02], [0.54, 0, -0.13]]}, {"site": "N", "mean": -0.06, "tensor": [[0.22, -0.43, -0.72], [0.19, -0.42, 0.15], [-0.04, 0.16, 0.01]]}, {"site": "H1", "mean": 0.13, "tensor": [[0.06, -0.01, 0.02], [-0.01, 0.2, 0.03], [-0.03, 0.04, 0.13]]}, {"site": "H2", "mean": 0.17, "tensor": [[0.14, -0.01, 0.01], [0.04, 0.19, -0.02], [0.04, -0.05, 0.18]]}, {"site": "S", "mean": 0.67, "tensor": [[1.33, 0, 0], [0, 0.41, -0.11], [0, -0.05, 0.26]]}, {"site": "Cl", "mean": -1.24, "tensor": [[-1.0, -0.34, 0], [0.3, -1.45, 0], [0, 0, -1.28]]}]}, "ground_state": {"method": "r²SCAN+rVV10", "program": "dft", "energy_above_hull_meV_per_atom": 294, "magnetic_order": "none"}, "notes_on_the_results": {"notes": ["Light that passes straight through the layers has indices of 1.718 and 2.195, which differ by 0.478.", "Where the gap without exact exchange is narrow or closed, as it is here, HSE06's electronic permittivity can be far off.", "The remaining notes are on the crystal's structure and ground state.", "Its volume ends 6% smaller than in the measured structure from which it began. The calculation leaves out thermal and zero-point expansion."]}, "run_times": {"this_property": ["HSE06 single point (30 atoms, 24 k-points): 32 s on 16 vCPUs (AMD EPYC).", "HSE06 DFPT permittivity and Born charges with their ground state (30 atoms, 24 k-points, further k-points of its own for the field's response): 3.5 min on 32 vCPUs (Intel Xeon).", "Together these used 2.0 vCPU-hours."]}}